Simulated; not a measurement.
{"formula": "BN", "space_group": "P6_3/mmc", "property": "doping limits", "method": {"name": "r²SCAN+rVV10 supercells of the charged native defects, at one k-point, corrected for their size, and set against HSE06's band edges", "program": "VASP 6.6.1, with our DFT code for the band edges and the permittivity, and pydefect 0.10.1 for the correction", "known_error": "Where two crystals' limits differed by 0.75 eV or more, the one with the lower value had reached the higher measured carrier density in 26 of 26 p-type pairs, mostly against three oxides, and 36 of 47 n-type ones, and in wide gaps the limits can be too hopeful by 0.7 eV or more."}, "notes": ["The limits are from vacancies of B and N; interstitial B and N; the antisites N on B and B on N. Net charges are in brackets, with any spin. With its electrons paired, each is taken at its usual charges, or, if it has none, at growing charges of both signs, up to one that is too great for it, and beyond 4 only as far as its ions' full charges lead. Unpaired electrons are tried where one of those states has a level for them. A listed state needn't be the defect's stable one anywhere in the gap, and at a high charge may include carriers that the host traps beside it. The supercell has 96 atoms, and its images lie 10.0 Å apart. There, at one mean-value k-point, away from Γ, VASP relaxed 28 defect structures with PBEsol, and then, with r²SCAN+rVV10, each defect's best at each charge that it held. A relaxation stops, often at its first step in the second functional, once it is predicted to gain under 4 meV more in the first or 8 meV in the second, and that gain is counted. One that runs out of steps may have up to 50 meV left. The size correction (after Kumagai and Oba) uses a static permittivity of 3.0 to 6.3 by axis.", "A limit is the Fermi level at which the first of these native defects costs nothing, and says nothing of whether a dopant dissolves or is shallow.", "The remaining notes are on the crystal's structure and ground state.", "A crystal with this formula and space group has been made, but this one began from another, predicted structure, and needn't have the same arrangement of atoms.", "The gap in r²SCAN+rVV10 is typically 20 to 30% too narrow, by our tests."], "caution": "Some of these results are doubtful; see the notes after them.", "values": {"host_band_gap_eV": 4.87, "p_type_limit_above_valence_band_eV": -1.18, "n_type_limit_below_conduction_band_eV": null, "growth_for_these_limits": "the best for each doping"}, "structure": {"cell": {"a": 2.5, "c": 6.587}, "sites": [["B", "2b", 0, 0, 0.25], ["N", "2c", "1/3", "2/3", 0.25]], "relaxed_in": "r²SCAN+rVV10", "starting_structure": "a calculated one from the Alexandria database"}, "ground_state": {"method": "r²SCAN+rVV10", "program": "our DFT code", "energy_above_hull_meV_per_atom": 0, "magnetic_order": "none"}, "notes_on_the_results": {"notes": ["The perfect crystal gains by a distortion that a defect or a carrier set off in another calculation, so it is probably unstable at 0 K, and these numbers are for the undistorted form.", "Aligned by the mean electrostatic potential, HSE06's valence-band top lies 0.53 eV below r²SCAN+rVV10's, and its conduction-band bottom 0.19 eV above r²SCAN+rVV10's, whose gap is 4.16 eV with the supercell's settings. The chemical potentials are bounded by the crystal's competing phases, calculated in our DFT code with r²SCAN+rVV10 at 0 K, and by N₂ at 1000 K and 1 bar, with free energies from CODATA and the NIST-JANAF tables. Any lower form of its own formula is ignored.", "p-type limit: −1.18 eV, counted from the valence-band top into the gap, and so inside the band. Only with the Fermi level there would interstitial B (3+) cost nothing. This is in the growth that favours p-type doping most, with chemical potentials, counted from the elements at 0 K, of −1.78 eV for B and −1.03 eV for N, in equilibrium with N₂ gas at 1000 K and 1 bar.", "In that growth, with the Fermi level at the valence-band top, the formation energies, in the order in which the donors would pin it, are 3.53 eV for interstitial B (3+), 3.72 eV for N on B (2+), 3.96 eV for interstitial B (2+, spin 1/2), 7.77 eV for interstitial N (3+), 3.86 eV for the N vacancy (+), 4.07 eV for N on B (+, spin 1/2) and 5.88 eV for interstitial N (+). Where a defect costs more at a greater charge, by these energies it never takes that charge with the Fermi level in the gap. Interstitial B (3+) has 4 N at 1.50 to 1.70 Å.", "n-type limit: not settled, since the whole cell rearranged around interstitial N (3−), which might pin first. The structures that did settle put it at −2.19 eV or more, counted from the conduction-band bottom into the gap. Only with the Fermi level at that value would the N vacancy (3−) and the B vacancy (3−) cost nothing. This is with chemical potentials, counted from the elements at 0 K, of −0.52 eV for B and −2.29 eV for N.", "In that growth, with the Fermi level at the conduction-band bottom, the formation energies, in the order in which the acceptors would pin it, are 6.56 eV for the N vacancy (3−), 6.56 eV for the B vacancy (3−), 4.44 eV for B on N (2−), 5.05 eV for the N vacancy (2−, spin 1/2), 5.89 eV for the B vacancy (2−, spin 1/2), 4.08 eV for interstitial N (−), 4.18 eV for B on N (−, spin 1/2) and 5.18 eV for the N vacancy (−). Where a defect costs more at a greater charge, by these energies it never takes that charge with the Fermi level in the gap. Around the N vacancy (3−), its 3 nearest B (at first 1.44 Å away) move by up to 0.5 Å outwards and 0.4 Å inwards.", "HSE06 often falls short in a gap this wide. DD-RSH-CAM, a hybrid whose exact exchange follows the crystal's screening in r²SCAN, puts the band edges 6.1 eV apart, by our DFT code and without spin–orbit coupling. With its edges in place of HSE06's, the same defects would give a p-type limit of −0.56 eV. In our tests on four oxides and nitrides, published n-type limits lay within about 0.2 eV of DD-RSH-CAM's, and three p-type ones between the two hybrids'.", "The N vacancy (3+), the N vacancy (2+) and interstitial N (2+) are left out, since each doesn't hold that charge here, and takes electrons from the valence band or from distant atoms. Whether a defect holds a charge was tested only in PBEsol or r²SCAN, so a state that is left out might be held with the Fermi level between r²SCAN's band edge and HSE06's. The p-type limit lies beyond r²SCAN's own band edge, so such a state could pin the Fermi level sooner. Far inside a band, a charge state that wasn't calculated can form first. So may one that the defect doesn't hold at the band's edge. Such a limit can therefore be too hopeful, by up to about 1 eV."]}, "run_times": {"this_property": ["Our DFT code, r²SCAN single point, 2 runs (4 atoms): 3 s (324 k-points) and 4 s (1,350 k-points) on 4 vCPUs (AMD EPYC).", "Our DFT code, r²SCAN single point with band energies, 4 runs (4 atoms, 324 k-points): from 3 s (bands at 15 k-points) to 5 s (bands at 158 k-points) on 4 vCPUs (AMD EPYC), summing to 15 s.", "Our DFT code, HSE06 single point with band energies (4 atoms, 192 k-points, bands at 5 k-points): 9 s on 16 vCPUs (AMD EPYC).", "Our DFT code, r²SCAN single point with band energies (4 atoms, 720 k-points, bands at 4 k-points): 4 s on 4 vCPUs (AMD EPYC).", "Our DFT code, r²SCAN DFPT Γ-point phonons, permittivity and Born charges with their ground state (4 atoms, 324 k-points, further k-points of its own for the field's response): 11 s on 4 vCPUs (AMD EPYC).", "pydefect, finite-size charge corrections, 43 runs: 2 to 4 s each on 4 vCPUs, summing to 2.4 min.", "Our DFT code, r²SCAN DFPT permittivity and Born charges with their ground state (4 atoms, 324 k-points, further k-points of its own for the field's response): 8 s on 4 vCPUs (AMD EPYC).", "Our DFT code, RPA@r²SCAN dielectric matrix at one q-point with its ground state (4 atoms, 32 k-points, 320 empty bands, 150 eV screening cutoff): 3 s on 4 vCPUs (AMD EPYC).", "Our DFT code, DD-RSH-CAM single point (4 atoms, 192 k-points): 5 s on 16 vCPUs (AMD EPYC).", "Our DFT code, DD-RSH-CAM's screened stand-in single point with band energies (4 atoms, 192 k-points, bands at 5 k-points): 13 s on 16 vCPUs (AMD EPYC).", "Its runs, timed or not, include those on the perfect crystal, and any on an element, but not those behind its hull of competing phases."]}}